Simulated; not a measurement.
{"material": "amorphous Si₄₆Zr₂₄Al₁₉B₁₁ oxynitride with 24% N", "family": "silicate glasses and oxynitrides", "design": {"base": "Si", "second": "Al", "second_percent": 19, "third": "B", "third_percent": 11, "fourth": "Zr", "fourth_percent": 24, "nitrogen": 24}, "nominal_atomic_percent": {"Al": 7.16, "B": 4.15, "N": 14.95, "O": 47.34, "Si": 17.35, "Zr": 9.05}, "method": "One cell of this glass, which learned potentials quenched from the melt and DFT then relaxed. One cell's values scatter about the glass's. Springs kept the hot anions from pairing. So fast a quench leaves more disorder than a real glass has, and the composition may really crystallise or unmix. VASP then calculated the cells in r²SCAN+rVV10 at one k-point, without spin. A cell counts as relaxed if no force is over 0.15 eV/Å. A learned potential proposes how the ions follow a strain or a field, and directions in which it slides are pinned. That can leave one cell's modulus a fifth too high. The moduli are Voigt's averages, an upper bound. Neighbours are counted within 1.32 times the cation's usual distance to its three nearest anions, and their means are over the cations. The mean bond length averages each kind of bond's median. The formation energy is from the elements' crystals and molecules, whose runs had their own cutoff and k-meshes, with no correction. The electrons' responses are plain r²SCAN's. The spectrum is of independent electrons on a finer mesh, with the empty bands raised by HSE06's shift. Tauc's line is fitted where α is 30,000 to 200,000 per cm, and no gap is given where it ends well below the cells' lowest transitions. The index is at 633 nm, from ε∞ in a finite field, with that spectrum's dispersion.", "check_against_measurements": {"summary": "Against measurements on dense films and bulk glasses of oxides and oxynitrides, this method's mean error, and its root-mean-square error in a change, were: density 1% low and 5% (45 cases); Young's modulus 18% low and 21% (29 cases); index 1% high and 3% (34 cases); dielectric constant κ 3% low and 37% (76 cases); Tauc gap 13% low and 23% (31 cases, and 1 with no value). Over amorphous materials of all sorts, they were 1% high and 2% for 50 bond lengths, and 1% high and 13% for 53 coordination numbers. No formation energy or thermal conductivity was compared.", "properties": {"density": {"bar": "met", "least_change_taken_as_resolved": "12%"}, "Young's modulus": {"bar": "missed, with an error in a change of 21% (23% among films), against a bar of 11% and 64% for predicting no change", "least_change_taken_as_resolved": "26%"}, "refractive index": {"bar": "missed, with an error in a change of 4.1% among films, against a bar of 3.5% and 19% for predicting no change", "least_change_taken_as_resolved": "7%"}, "dielectric constant κ": {"bar": "missed, with an error in a change of 37% (45% among films), against a bar of 15% and 90% for predicting no change", "least_change_taken_as_resolved": "45%"}, "Tauc gap": {"bar": "missed, with an error in a change of 23%, against a bar of 9% and 39% for predicting no change", "least_change_taken_as_resolved": "26%"}, "mean bond length": {"bar": "missed, with an error in a change of 2.7% among films, against a bar of 2% and 22% for predicting no change", "least_change_taken_as_resolved": "4%"}, "mean coordination number": {"bar": "missed, with an error in a change of 13% (15% among films), against a bar of 10% and 69% for predicting no change", "least_change_taken_as_resolved": "17%"}}}, "caution": "Some of these results are doubtful; see the notes after them.", "atoms_in_the_cell": {"Al": 8, "B": 5, "N": 15, "O": 49, "Si": 17, "Zr": 9}, "density_g_per_cm3": 3.308, "youngs_modulus_gpa": 104.683, "mean_coordination": 4.513, "mean_bond_length_angstrom": 1.831, "formation_energy_ev_per_atom": -2.617, "static_dielectric_constant": 10.073, "refractive_index": 1.822, "tauc_gap_ev": 4.477, "bulk_modulus_gpa": 80.549, "shear_modulus_gpa": 40.783, "electronic_dielectric_constant": 3.23, "hse06_gap_between_levels_at_gamma_ev": 4.126, "failures": [], "structure_from_the_learned_potential": {"cubic_cell_side_angstrom": 10.92, "positions_angstrom": {"Al": [[2.035, 9.983, 4.974], [5.339, 5.191, 3.718], [7.906, 3.483, 0.994], [10.514, 2.113, 5.511], [6.668, 1.489, 8.159], [3.249, 7.069, 4.764], [9.389, 8.717, 0.771], [8.236, 9.417, 9.306]], "B": [[5.996, 2.434, 10.383], [0.734, 3.919, 7.042], [7.202, 10.63, 3.578], [4.117, 1.724, 8.892], [8.25, 2.322, 6.185]], "N": [[8.913, 2.959, 5.075], [6.883, 6.083, 3.063], [9.891, 7.374, 7.237], [10.154, 4.132, 0.714], [6.954, 1.901, 6.417], [8.688, 1.788, 0.754], [1.655, 10.767, 3.385], [2.799, 1.97, 8.377], [7.356, 6.853, 5.839], [9.578, 8.386, 9.919], [8.094, 0.437, 8.992], [6.352, 9.532, 3.969], [0.276, 0.99, 1.664], [3.218, 4.673, 8.794], [4.461, 6.958, 9.351]], "O": [[4.478, 9.371, 10.775], [10.016, 0.43, 5.089], [2.444, 2.55, 2.663], [9.5, 6.871, 4.358], [1.629, 5.341, 1.754], [8.149, 7.855, 1.772], [3.587, 8.94, 4.79], [0.15, 2.266, 3.839], [0.983, 7.158, 9.096], [3.856, 6.068, 3.097], [5.0, 3.455, 3.209], [7.891, 5.433, 0.502], [3.774, 2.522, 5.909], [4.512, 2.555, 10.025], [10.42, 4.87, 3.328], [10.278, 6.537, 1.077], [5.88, 7.134, 0.618], [0.788, 3.885, 8.402], [9.395, 2.015, 7.14], [6.154, 3.366, 0.573], [2.187, 0.306, 6.186], [8.038, 9.984, 0.198], [8.472, 10.347, 3.119], [8.712, 9.099, 5.675], [7.468, 8.597, 7.993], [10.668, 9.224, 1.797], [10.125, 10.411, 7.486], [1.094, 2.646, 6.406], [3.965, 4.807, 0.762], [4.232, 9.546, 2.391], [3.237, 7.308, 0.838], [9.668, 5.779, 9.379], [5.9, 5.236, 7.662], [8.139, 3.477, 2.709], [2.439, 6.971, 6.426], [5.011, 0.939, 8.296], [1.631, 7.087, 4.058], [6.701, 2.945, 9.238], [10.666, 1.275, 9.343], [3.979, 0.875, 1.101], [4.493, 0.478, 4.377], [0.512, 9.115, 5.51], [0.362, 4.91, 6.258], [6.992, 1.091, 3.626], [6.429, 4.434, 5.118], [4.779, 6.192, 5.294], [6.275, 1.076, 10.748], [2.103, 9.975, 0.808], [1.846, 3.013, 10.693]], "Si": [[7.825, 0.651, 10.766], [6.125, 5.734, 6.161], [0.047, 5.216, 1.883], [2.585, 1.759, 6.688], [3.127, 5.914, 1.634], [9.518, 5.534, 0.005], [10.099, 9.971, 5.918], [3.698, 10.22, 1.025], [4.518, 7.746, 10.818], [2.185, 3.382, 9.148], [0.923, 10.278, 1.887], [10.289, 7.272, 8.876], [4.694, 9.872, 3.9], [8.323, 7.854, 6.843], [7.118, 6.619, 1.487], [9.599, 0.815, 8.261], [1.299, 1.48, 2.996]], "Zr": [[2.689, 6.616, 8.35], [3.99, 2.816, 1.46], [0.316, 6.835, 5.463], [5.072, 4.915, 9.472], [5.462, 2.168, 4.875], [8.548, 4.849, 4.185], [10.865, 2.242, 0.116], [9.047, 1.543, 3.072], [7.839, 8.016, 3.931]]}}, "structure_relaxed_by_dft": {"cubic_cell_side_angstrom": 10.876, "positions_angstrom": {"Al": [[2.022, 9.935, 4.958], [5.307, 5.168, 3.695], [7.871, 3.471, 1.002], [10.465, 2.13, 5.515], [6.626, 1.459, 8.12], [3.241, 7.046, 4.715], [9.383, 8.639, 0.758], [8.187, 9.355, 9.28]], "B": [[5.969, 2.412, 10.351], [0.719, 3.902, 7.059], [7.158, 10.584, 3.581], [4.088, 1.678, 8.881], [8.198, 2.321, 6.165]], "N": [[8.869, 2.968, 5.075], [6.843, 6.062, 3.042], [9.87, 7.351, 7.181], [10.134, 4.133, 0.723], [6.911, 1.878, 6.387], [8.669, 1.792, 0.747], [1.656, 10.729, 3.373], [2.768, 1.933, 8.38], [7.355, 6.788, 5.787], [9.554, 8.343, 9.862], [8.06, 0.417, 8.958], [6.308, 9.5, 3.983], [0.257, 0.986, 1.68], [3.232, 4.642, 8.746], [4.448, 6.943, 9.264]], "O": [[4.488, 9.36, 10.711], [9.965, 0.444, 5.064], [2.418, 2.57, 2.668], [9.463, 6.884, 4.311], [1.634, 5.34, 1.733], [8.101, 7.82, 1.732], [3.565, 8.904, 4.777], [0.142, 2.277, 3.842], [0.989, 7.085, 9.08], [3.852, 6.083, 3.068], [4.954, 3.46, 3.18], [7.861, 5.404, 0.491], [3.759, 2.522, 5.92], [4.488, 2.529, 10.0], [10.398, 4.888, 3.347], [10.234, 6.54, 1.064], [5.848, 7.078, 0.569], [0.786, 3.864, 8.422], [9.356, 2.009, 7.128], [6.127, 3.369, 0.568], [2.171, 0.293, 6.175], [8.026, 9.931, 0.207], [8.434, 10.279, 3.122], [8.655, 9.072, 5.653], [7.428, 8.527, 7.967], [10.628, 9.174, 1.808], [10.101, 10.363, 7.452], [1.091, 2.634, 6.413], [3.971, 4.83, 0.734], [4.211, 9.485, 2.374], [3.216, 7.319, 0.801], [9.607, 5.739, 9.316], [5.899, 5.212, 7.638], [8.128, 3.475, 2.708], [2.405, 6.914, 6.353], [4.98, 0.892, 8.281], [1.629, 7.082, 3.983], [6.668, 2.916, 9.191], [10.637, 1.25, 9.32], [3.964, 0.879, 1.113], [4.446, 0.496, 4.334], [0.5, 9.071, 5.462], [0.329, 4.882, 6.265], [6.968, 1.096, 3.618], [6.394, 4.398, 5.091], [4.753, 6.157, 5.268], [6.254, 1.061, 10.735], [2.088, 9.949, 0.781], [1.887, 3.003, 10.705]], "Si": [[7.804, 0.637, 10.736], [6.102, 5.706, 6.134], [0.055, 5.221, 1.891], [2.571, 1.742, 6.689], [3.123, 5.931, 1.605], [9.489, 5.516, 10.87], [10.05, 9.928, 5.884], [3.688, 10.18, 1.013], [4.5, 7.735, 10.727], [2.201, 3.368, 9.143], [0.923, 10.235, 1.887], [10.258, 7.226, 8.818], [4.659, 9.84, 3.886], [8.288, 7.805, 6.803], [7.073, 6.581, 1.465], [9.562, 0.799, 8.236], [1.291, 1.484, 3.003]], "Zr": [[2.686, 6.572, 8.29], [3.93, 2.823, 1.418], [0.33, 6.785, 5.397], [5.088, 4.899, 9.455], [5.431, 2.176, 4.843], [8.494, 4.844, 4.19], [10.829, 2.233, 0.126], [9.023, 1.519, 3.084], [7.829, 8.023, 3.875]]}}, "notes_on_the_results": {"known_limit": "Over the 6 cells of amorphous Si₄₆Zr₂₄Al₁₉B₁₁ oxynitride with 24% N, 2 of the 25 B atoms have only two neighbours. The learned potential's fast quench often leaves such atoms, so boron's coordination here, and the properties that depend on it, needn't be a real glass's."}, "run_times": ["melt and quench on the learned potential PET-MAD-S 1.6 (with VASP's single points, to correct its pressure), 6 runs (98 to 103 atoms): 3,512 to 10,738 s each on 4 vCPUs (AMD EPYC, Intel Xeon).", "r²SCAN+rVV10 relaxation in VASP, 6 runs (98 to 103 atoms): 204 to 674 s each on 16 vCPUs (AMD EPYC, Intel Xeon).", "r²SCAN response to a field in VASP, 4 runs (98 to 103 atoms): 1,455 to 2,195 s each on 16 vCPUs (AMD EPYC).", "r²SCAN+rVV10 force constants in VASP, 4 runs (98 to 103 atoms): 312 to 680 s each on 16 vCPUs (AMD EPYC, Intel Xeon).", "r²SCAN+rVV10 elastic constants in VASP, 5 runs (98 to 103 atoms): 569 to 927 s each on 16 vCPUs (AMD EPYC, Intel Xeon).", "HSE06 levels in VASP, 4 runs (98 to 103 atoms): 177 to 308 s each on 16 vCPUs (AMD EPYC).", "r²SCAN optical spectrum in VASP, 4 runs (98 to 103 atoms): 509 to 695 s each on 16 vCPUs (AMD EPYC).", "r²SCAN+rVV10 elastic constants in VASP, with no result: 480 s on 16 vCPUs (Intel Xeon)."]}